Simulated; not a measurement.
{"formula": "SrCa14La", "space_group": "P4/mmm", "property": "magnetic moments under pressure", "method": {"name": "r²SCAN, from cells of slightly less and more volume with the shape and atoms relaxed, at 0 K", "program": "dft", "known_error": "In our tests of r²SCAN on three strongly magnetic metals, the net moment's fall with pressure was within 12% of the measured one in two of them, but three times too small in YFe₂, and in 29 crystals whose d ln m/d ln V was 1 or more, another meta-GGA found no magnetic order in half, and typically differed by a factor of two in the rest."}, "notes": ["The remaining notes are on the crystal's structure and ground state.", "r²SCAN can give a metal moments that are too large, or that the real one lacks, and can choose the wrong order."], "caution": "Some of these results are doubtful; see the notes after them.", "structure": {"cell": {"a": 7.893, "c": 11.253}, "sites": [["Sr", "1a", 0, 0, 0], ["Ca", "1b", 0, 0, 0.5], ["Ca", "1d", 0.5, 0.5, 0.5], ["Ca", "2e", 0, 0.5, 0.5], ["Ca", "2f", 0, 0.5, 0], ["Ca", "8r", 0.2546, 0.2546, 0.2515], ["La", "1c", 0.5, 0.5, 0]], "relaxed_in": "r²SCAN", "starting_structure": "a calculated one from the Alexandria database"}, "values": {"log_moment_slope_with_log_volume": 0.88, "hydrostatic_bulk_modulus_GPa": 17.6}, "ground_state": {"method": "r²SCAN", "program": "dft", "energy_above_hull_meV_per_atom": 21, "magnetic_order": "antiferromagnetic", "kind_of_order_is_decided_in_this_method": false}, "notes_on_the_results": {"notes": ["Those differ slightly, which adds to the error of any difference between the runs, and can by itself fail a check.", "With 2% less and more volume (steps of 0.02 in ln V), and the shape and atoms relaxed, in the same magnetic order, the pressure changes by +0.36 and −0.34 GPa, which is a bulk modulus of 17.6 GPa. Each 1% of volume changes a by 0.33% and c by 0.35%.", "The integral of the spin density's size, which is 0.41 μB per atom, changes by −1.73% when squeezed and by +1.80% when stretched, so d ln m/d ln V is 0.88.", "The remaining notes are on the crystal's structure and ground state.", "The magnetic order is undecided, since the orders that were compared may have ended in different structures or states.", "In its magnetic order, a distortion shifts atoms by up to 0.06 Å, which is averaged out in the structure that is given."]}, "run_times": {"this_property": ["r²SCAN relaxation in a fixed cell, with its SCF unconverged, 3 runs (64 atoms, 40 k-points, spin-polarised): 32 to 45 min each on 16 vCPUs (Intel Xeon), summing to 1.8 h.", "r²SCAN relaxation in a fixed cell, 3 runs (64 atoms, 40 k-points, spin-polarised, 3 steps): 3.6 to 4.5 h each on 32 vCPUs (Intel Xeon), summing to 12 h.", "r²SCAN relaxation in a fixed cell (64 atoms, 40 k-points, spin-polarised, 3 steps): 63 min on 16 vCPUs (Intel Xeon).", "r²SCAN relaxation in a fixed cell, 4 runs (64 atoms, 40 k-points, spin-polarised, 1 step): 4.8 to 15 min each on 16 vCPUs, summing to 37 min.", "Together these used 440 vCPU-hours."]}}